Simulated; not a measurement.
{"series": "Dopants on 3.12% of the O sites of anatase TiO₂ (1.8×10²¹ cm⁻³)", "what_changes": "the dopant", "about": "These values are gathered from the members' own records, and the series may have further members that aren't given here. A pair of members is compared in the methods that have both. The methods disagree on it if two put it in opposite orders, each by more than any stated margin, and it's otherwise too close to tell if one is within that margin. Signs are counted likewise. A percentage is null where the mean size is within the margin. Agreement between methods doesn't show that they're right.", "quantities": [{"quantity": "free electrons for each dopant, with holes negative", "methods_and_checks": ["Plane-wave PAW calculations in VASP 6.6.1 (our patched build) of ordered supercells with the undoped lattice, on r²SCAN's structures (with rVV10 in a layered host), with no spin–orbit coupling. Our own script unfolds their bands onto the host's."], "members": [{"member": "H", "note": "In HSE06, r²SCAN, TASK and LAK its effect on the Fermi level is uncertain.", "HSE06": 1.0, "r²SCAN": 1.0, "TASK": 1.0, "LAK": 1.0}, {"member": "F", "HSE06": 1.0, "r²SCAN": 1.0, "TASK": 1.0, "LAK": 1.0}, {"member": "Cl", "note": "It lowers its site's symmetry to the point group m. In HSE06, r²SCAN, TASK and LAK its effect on the Fermi level is uncertain.", "HSE06": 1.0, "r²SCAN": 1.0, "TASK": 1.0, "LAK": 1.0}], "agreement": {"margin": 0.15, "all methods": {"on_each_member's_sign": {"agree": 3, "disagree": 0}, "on_each_pair's_order": {"agree": 0, "disagree": 0, "too_close_to_tell": 3}}, "r²SCAN against HSE06": {"on_each_member's_sign": {"agree": 3, "disagree": 0}, "on_each_pair's_order": {"agree": 0, "disagree": 0, "too_close_to_tell": 3}, "mean_difference": 0.0, "mean_absolute_difference_as_percent_of_the_mean_size": 0.0, "mean_absolute_difference_in_changes_between_members_as_percent_of_their_mean_size": null}, "TASK against HSE06": {"on_each_member's_sign": {"agree": 3, "disagree": 0}, "on_each_pair's_order": {"agree": 0, "disagree": 0, "too_close_to_tell": 3}, "mean_difference": 0.0, "mean_absolute_difference_as_percent_of_the_mean_size": 0.0, "mean_absolute_difference_in_changes_between_members_as_percent_of_their_mean_size": null}, "LAK against HSE06": {"on_each_member's_sign": {"agree": 3, "disagree": 0}, "on_each_pair's_order": {"agree": 0, "disagree": 0, "too_close_to_tell": 3}, "mean_difference": 0.0, "mean_absolute_difference_as_percent_of_the_mean_size": 0.0, "mean_absolute_difference_in_changes_between_members_as_percent_of_their_mean_size": null}}}, {"quantity": "the change in the gap between the host's band edges, at the undoped lattice, in eV", "methods_and_checks": ["Plane-wave PAW calculations in VASP 6.6.1 (our patched build) of ordered supercells with the undoped lattice, on r²SCAN's structures (with rVV10 in a layered host), with no spin–orbit coupling. Our own script unfolds their bands onto the host's. None of these functionals has the carriers' dynamical screening, which narrows a real doped crystal's gap, and only the hybrid has part of their exchange. The gap's narrowing by carriers missed our check: for Si in β-Ga₂O₃ and Zn in GaAs, HSE06 gave only about 12% of that inferred from measurements, and the meta-GGAs about 5%. For 11 isovalent dopants in tetrahedral hosts and In₂O₃, HSE06's change of gap, with the lattice free, always had the measured sign, and a median error of 0.02 eV, or 18% (15 to 34% in the meta-GGAs). It missed our check on the differences between one host's dopants. The array's shape matters. For 147 dopants in two shapes of cell, scaled to one concentration, r²SCAN's change of gap differed by a median of 0.012 eV (28% of it), and for one in ten by over 0.04 eV, or more than its own size. The edges are the host's own, at 0.86 of the way from Γ to X and at Γ, and each is the mean of any states that the dopant splits, at one k-point of the cell. Its own states, a split-off one or another valley may lie further into the gap."], "members": [{"member": "H", "note": "In HSE06, r²SCAN, TASK and LAK its effect on the Fermi level is uncertain.", "HSE06": 0.027, "r²SCAN": 0.168, "TASK": 0.189, "LAK": 0.163}, {"member": "F", "HSE06": -0.005, "r²SCAN": 0.137, "TASK": 0.165, "LAK": 0.134}, {"member": "Cl", "note": "It lowers its site's symmetry to the point group m. In HSE06, r²SCAN, TASK and LAK its effect on the Fermi level is uncertain.", "HSE06": 0.062, "r²SCAN": 0.199, "TASK": 0.217, "LAK": 0.197}], "agreement": {"margin": 0.01, "all methods": {"on_each_member's_sign": {"agree": 2, "disagree": 0, "too_close_to_tell": 1}, "on_each_pair's_order": {"agree": 3, "disagree": 0}}, "r²SCAN against HSE06": {"on_each_member's_sign": {"agree": 2, "disagree": 0, "too_close_to_tell": 1}, "on_each_pair's_order": {"agree": 3, "disagree": 0}, "mean_difference": 0.14, "mean_absolute_difference_as_percent_of_the_mean_size": 446.8, "mean_absolute_difference_in_changes_between_members_as_percent_of_their_mean_size": 7.5}, "TASK against HSE06": {"on_each_member's_sign": {"agree": 2, "disagree": 0, "too_close_to_tell": 1}, "on_each_pair's_order": {"agree": 3, "disagree": 0}, "mean_difference": 0.162, "mean_absolute_difference_as_percent_of_the_mean_size": 518.1, "mean_absolute_difference_in_changes_between_members_as_percent_of_their_mean_size": 22.4}, "LAK against HSE06": {"on_each_member's_sign": {"agree": 2, "disagree": 0, "too_close_to_tell": 1}, "on_each_pair's_order": {"agree": 3, "disagree": 0}, "mean_difference": 0.137, "mean_absolute_difference_as_percent_of_the_mean_size": 436.2, "mean_absolute_difference_in_changes_between_members_as_percent_of_their_mean_size": 6.0}}}, {"quantity": "the change in the gap once the lattice is free, in eV", "methods_and_checks": ["Plane-wave PAW calculations in VASP 6.6.1 (our patched build) of ordered supercells with the undoped lattice, on r²SCAN's structures (with rVV10 in a layered host), with no spin–orbit coupling. Our own script unfolds their bands onto the host's. None of these functionals has the carriers' dynamical screening, which narrows a real doped crystal's gap, and only the hybrid has part of their exchange. The gap's narrowing by carriers missed our check: for Si in β-Ga₂O₃ and Zn in GaAs, HSE06 gave only about 12% of that inferred from measurements, and the meta-GGAs about 5%. For 11 isovalent dopants in tetrahedral hosts and In₂O₃, HSE06's change of gap, with the lattice free, always had the measured sign, and a median error of 0.02 eV, or 18% (15 to 34% in the meta-GGAs). It missed our check on the differences between one host's dopants. The array's shape matters. For 147 dopants in two shapes of cell, scaled to one concentration, r²SCAN's change of gap differed by a median of 0.012 eV (28% of it), and for one in ten by over 0.04 eV, or more than its own size. The edges are the host's own, at 0.86 of the way from Γ to X and at Γ, and each is the mean of any states that the dopant splits, at one k-point of the cell. Its own states, a split-off one or another valley may lie further into the gap. To that is added the undoped host's change of gap, in r²SCAN, under the strain that would free the doped cell."], "members": [{"member": "H", "note": "In HSE06, r²SCAN, TASK and LAK its effect on the Fermi level is uncertain.", "HSE06": 0.001, "r²SCAN": 0.141, "TASK": 0.163, "LAK": 0.137}, {"member": "F", "HSE06": -0.048, "r²SCAN": 0.094, "TASK": 0.121, "LAK": 0.09}, {"member": "Cl", "note": "It lowers its site's symmetry to the point group m. In HSE06, r²SCAN, TASK and LAK its effect on the Fermi level is uncertain.", "HSE06": 0.01, "r²SCAN": 0.147, "TASK": 0.164, "LAK": 0.145}], "agreement": {"margin": 0.01, "all methods": {"on_each_member's_sign": {"agree": 0, "disagree": 1, "too_close_to_tell": 2}, "on_each_pair's_order": {"agree": 2, "disagree": 0, "too_close_to_tell": 1}}, "r²SCAN against HSE06": {"on_each_member's_sign": {"agree": 0, "disagree": 1, "too_close_to_tell": 2}, "on_each_pair's_order": {"agree": 2, "disagree": 0, "too_close_to_tell": 1}, "mean_difference": 0.14, "mean_absolute_difference_as_percent_of_the_mean_size": 710.2, "mean_absolute_difference_in_changes_between_members_as_percent_of_their_mean_size": 8.6}, "TASK against HSE06": {"on_each_member's_sign": {"agree": 0, "disagree": 1, "too_close_to_tell": 2}, "on_each_pair's_order": {"agree": 2, "disagree": 0, "too_close_to_tell": 1}, "mean_difference": 0.162, "mean_absolute_difference_as_percent_of_the_mean_size": 822.0, "mean_absolute_difference_in_changes_between_members_as_percent_of_their_mean_size": 25.9}, "LAK against HSE06": {"on_each_member's_sign": {"agree": 0, "disagree": 1, "too_close_to_tell": 2}, "on_each_pair's_order": {"agree": 2, "disagree": 0, "too_close_to_tell": 1}, "mean_difference": 0.136, "mean_absolute_difference_as_percent_of_the_mean_size": 693.2, "mean_absolute_difference_in_changes_between_members_as_percent_of_their_mean_size": 5.2}}}, {"quantity": "the Fermi level's depth into the conduction band, in eV", "methods_and_checks": ["Plane-wave PAW calculations in VASP 6.6.1 (our patched build) of ordered supercells with the undoped lattice, on r²SCAN's structures (with rVV10 in a layered host), with no spin–orbit coupling. Our own script unfolds their bands onto the host's. The rise of the absorption edge, or of the Fermi level over the valence edge, missed our check: for 10 donors in oxides and GaN, HSE06's was always above the measured one, by a median of 0.24 eV, or 82%, and the meta-GGAs' by 0.23 to 0.29 eV. It had the right order in 39 of the 41 pairs of one lab's samples that differ by over 0.05 eV. Between two shapes of cell, for 120 donors and acceptors in r²SCAN, the dopant's effect on the Fermi level differed by a median of 0.006 eV (2% of its depth), and for one in ten by over 0.04 eV (9%). Its effect on the mass differed by under 4% of the mass for nine in ten."], "members": [{"member": "H", "note": "In HSE06, r²SCAN, TASK and LAK its effect on the Fermi level is uncertain.", "HSE06": 0.511, "r²SCAN": 0.419, "TASK": 0.405, "LAK": 0.407}, {"member": "F", "HSE06": 0.531, "r²SCAN": 0.438, "TASK": 0.422, "LAK": 0.426}, {"member": "Cl", "note": "It lowers its site's symmetry to the point group m. In HSE06, r²SCAN, TASK and LAK its effect on the Fermi level is uncertain.", "HSE06": 0.516, "r²SCAN": 0.423, "TASK": 0.41, "LAK": 0.412}], "agreement": {"margin": 0.03, "all methods": {"on_each_member's_sign": {"agree": 3, "disagree": 0}, "on_each_pair's_order": {"agree": 0, "disagree": 0, "too_close_to_tell": 3}}, "r²SCAN against HSE06": {"on_each_member's_sign": {"agree": 3, "disagree": 0}, "on_each_pair's_order": {"agree": 0, "disagree": 0, "too_close_to_tell": 3}, "mean_difference": -0.0927, "mean_absolute_difference_as_percent_of_the_mean_size": 17.8, "mean_absolute_difference_in_changes_between_members_as_percent_of_their_mean_size": null}, "TASK against HSE06": {"on_each_member's_sign": {"agree": 3, "disagree": 0}, "on_each_pair's_order": {"agree": 0, "disagree": 0, "too_close_to_tell": 3}, "mean_difference": -0.107, "mean_absolute_difference_as_percent_of_the_mean_size": 20.6, "mean_absolute_difference_in_changes_between_members_as_percent_of_their_mean_size": null}, "LAK against HSE06": {"on_each_member's_sign": {"agree": 3, "disagree": 0}, "on_each_pair's_order": {"agree": 0, "disagree": 0, "too_close_to_tell": 3}, "mean_difference": -0.104, "mean_absolute_difference_as_percent_of_the_mean_size": 20.1, "mean_absolute_difference_in_changes_between_members_as_percent_of_their_mean_size": null}}}, {"quantity": "the electrons' optical mass, in free electron masses", "methods_and_checks": ["Plane-wave PAW calculations in VASP 6.6.1 (our patched build) of ordered supercells with the undoped lattice, on r²SCAN's structures (with rVV10 in a layered host), with no spin–orbit coupling. Our own script unfolds their bands onto the host's. The masses missed our check against measured plasma energies: for 10 pairs of host and dopant, HSE06's median error was 32%, and the meta-GGAs' 19 to 34%. In HSE06, Mo in In₂O₃ got no mass, and counts as a miss. P in Ge was within 1%, Sn in In₂O₃ about 10% too light, C in GaAs 45% too heavy, and Nb in SrTiO₃ 65% too light. Two labs' masses for Al in ZnO themselves differ by a factor of 1.8. Between two shapes of cell, for 120 donors and acceptors in r²SCAN, the dopant's effect on the Fermi level differed by a median of 0.006 eV (2% of its depth), and for one in ten by over 0.04 eV (9%). Its effect on the mass differed by under 4% of the mass for nine in ten."], "members": [{"member": "H", "note": "In HSE06, r²SCAN, TASK and LAK its effect on the Fermi level is uncertain.", "HSE06": 1.07, "r²SCAN": 1.28, "TASK": 1.29, "LAK": 1.33}, {"member": "F", "HSE06": 0.986, "r²SCAN": 1.16, "TASK": 1.18, "LAK": 1.19}, {"member": "Cl", "note": "It lowers its site's symmetry to the point group m. In HSE06, r²SCAN, TASK and LAK its effect on the Fermi level is uncertain.", "HSE06": 1.09, "r²SCAN": 1.34, "TASK": 1.34, "LAK": 1.39}], "agreement": {"margin": 0.09, "all methods": {"on_each_member's_sign": {"agree": 3, "disagree": 0}, "on_each_pair's_order": {"agree": 1, "disagree": 0, "too_close_to_tell": 2}}, "r²SCAN against HSE06": {"on_each_member's_sign": {"agree": 3, "disagree": 0}, "on_each_pair's_order": {"agree": 1, "disagree": 0, "too_close_to_tell": 2}, "mean_difference": 0.211, "mean_absolute_difference_as_percent_of_the_mean_size": 20.2, "mean_absolute_difference_in_changes_between_members_as_percent_of_their_mean_size": null}, "TASK against HSE06": {"on_each_member's_sign": {"agree": 3, "disagree": 0}, "on_each_pair's_order": {"agree": 1, "disagree": 0, "too_close_to_tell": 2}, "mean_difference": 0.221, "mean_absolute_difference_as_percent_of_the_mean_size": 21.1, "mean_absolute_difference_in_changes_between_members_as_percent_of_their_mean_size": null}, "LAK against HSE06": {"on_each_member's_sign": {"agree": 3, "disagree": 0}, "on_each_pair's_order": {"agree": 1, "disagree": 0, "too_close_to_tell": 2}, "mean_difference": 0.255, "mean_absolute_difference_as_percent_of_the_mean_size": 24.3, "mean_absolute_difference_in_changes_between_members_as_percent_of_their_mean_size": null}}}, {"quantity": "the electrons' optical mass over that of the undoped host's rigid bands with as many, less one, in %", "methods_and_checks": ["Plane-wave PAW calculations in VASP 6.6.1 (our patched build) of ordered supercells with the undoped lattice, on r²SCAN's structures (with rVV10 in a layered host), with no spin–orbit coupling. Our own script unfolds their bands onto the host's. Between two shapes of cell, for 120 donors and acceptors in r²SCAN, the dopant's effect on the Fermi level differed by a median of 0.006 eV (2% of its depth), and for one in ten by over 0.04 eV (9%). Its effect on the mass differed by under 4% of the mass for nine in ten."], "members": [{"member": "H", "note": "In HSE06, r²SCAN, TASK and LAK its effect on the Fermi level is uncertain.", "HSE06": 6.0, "r²SCAN": 16.0, "TASK": 15.0, "LAK": 17.0}, {"member": "F", "HSE06": -3.0, "r²SCAN": 5.0, "TASK": 5.0, "LAK": 5.0}, {"member": "Cl", "note": "It lowers its site's symmetry to the point group m. In HSE06, r²SCAN, TASK and LAK its effect on the Fermi level is uncertain.", "HSE06": 8.0, "r²SCAN": 21.0, "TASK": 19.0, "LAK": 22.0}], "agreement": {"margin": 8.0, "all methods": {"on_each_member's_sign": {"agree": 0, "disagree": 0, "too_close_to_tell": 3}, "on_each_pair's_order": {"agree": 2, "disagree": 0, "too_close_to_tell": 1}}, "r²SCAN against HSE06": {"on_each_member's_sign": {"agree": 0, "disagree": 0, "too_close_to_tell": 3}, "on_each_pair's_order": {"agree": 2, "disagree": 0, "too_close_to_tell": 1}, "mean_difference": 10.3, "mean_absolute_difference_as_percent_of_the_mean_size": null, "mean_absolute_difference_in_changes_between_members_as_percent_of_their_mean_size": null}, "TASK against HSE06": {"on_each_member's_sign": {"agree": 0, "disagree": 0, "too_close_to_tell": 3}, "on_each_pair's_order": {"agree": 2, "disagree": 0, "too_close_to_tell": 1}, "mean_difference": 9.33, "mean_absolute_difference_as_percent_of_the_mean_size": null, "mean_absolute_difference_in_changes_between_members_as_percent_of_their_mean_size": null}, "LAK against HSE06": {"on_each_member's_sign": {"agree": 0, "disagree": 0, "too_close_to_tell": 3}, "on_each_pair's_order": {"agree": 2, "disagree": 0, "too_close_to_tell": 1}, "mean_difference": 11.0, "mean_absolute_difference_as_percent_of_the_mean_size": null, "mean_absolute_difference_in_changes_between_members_as_percent_of_their_mean_size": null}}}, {"quantity": "the lattice's mean linear strain over the dopants' density, in Å³", "methods_and_checks": ["r²SCAN in VASP 6.6.1 (our patched build): the stress of an ordered supercell, relaxed at the undoped lattice, over the host's stiffness. Against measured lattices, for 17 dopants in Si, Ge, diamond, GaAs, GaSb and two oxides, the median error in the strain over the dopants' density was 0.25 Å³, or 9%, with every sign right, which passed our check. In those oxides, Nb's in SrTiO₃ was 1% too large, and Sn's in In₂O₃ 37% too small. It has no layered host."], "members": [{"member": "H", "note": "In HSE06, r²SCAN, TASK and LAK its effect on the Fermi level is uncertain.", "r²SCAN": -0.15}, {"member": "F", "r²SCAN": 0.6}, {"member": "Cl", "note": "It lowers its site's symmetry to the point group m. In HSE06, r²SCAN, TASK and LAK its effect on the Fermi level is uncertain.", "r²SCAN": 2.57}]}, {"quantity": "the scattering potential for electrons, in eV Å³", "methods_and_checks": ["Plane-wave PAW calculations in VASP 6.6.1 (our patched build) of ordered supercells with the undoped lattice, on r²SCAN's structures (with rVV10 in a layered host), with no spin–orbit coupling. Our own script unfolds their bands onto the host's. The array folds host states near the conduction edge onto each other, and the dopant's self-consistent potential mixes them. The scattering potential is the root-mean-square matrix element between those that first become nearly level, about 0.12 eV from the edge and 0.66 Å⁻¹ apart, times the cell's volume. Where a second band is nearly level at the same wavevector, the mean includes the element with it too, which may be zero by symmetry. In the Born approximation the rate of scattering between them goes as its square. It isn't a mobility, and says nothing of scattering between other states. It's left out where the dopant mixes them strongly with further levels. It hasn't been checked against measurements."], "members": [{"member": "H", "note": "In HSE06, r²SCAN, TASK and LAK its effect on the Fermi level is uncertain.", "HSE06": 10.0, "r²SCAN": 10.0, "TASK": 10.0, "LAK": 9.0}, {"member": "F", "HSE06": 3.0, "LAK": 2.0}, {"member": "Cl", "note": "It lowers its site's symmetry to the point group m. In HSE06, r²SCAN, TASK and LAK its effect on the Fermi level is uncertain.", "HSE06": 35.0, "r²SCAN": 29.0, "TASK": 28.0, "LAK": 28.0}], "agreement": {"margin": 10.0, "all methods": {"on_each_member's_sign": {"agree": 1, "disagree": 0, "too_close_to_tell": 2}, "on_each_pair's_order": {"agree": 2, "disagree": 0, "too_close_to_tell": 1}}, "LAK against HSE06": {"on_each_member's_sign": {"agree": 1, "disagree": 0, "too_close_to_tell": 2}, "on_each_pair's_order": {"agree": 2, "disagree": 0, "too_close_to_tell": 1}, "mean_difference": -3.0, "mean_absolute_difference_as_percent_of_the_mean_size": 18.8, "mean_absolute_difference_in_changes_between_members_as_percent_of_their_mean_size": 18.8}, "r²SCAN against HSE06": {"on_each_member's_sign": {"agree": 1, "disagree": 0, "too_close_to_tell": 1}, "on_each_pair's_order": {"agree": 1, "disagree": 0}, "mean_difference": -3.0, "mean_absolute_difference_as_percent_of_the_mean_size": 13.3, "mean_absolute_difference_in_changes_between_members_as_percent_of_their_mean_size": 24.0}, "TASK against HSE06": {"on_each_member's_sign": {"agree": 1, "disagree": 0, "too_close_to_tell": 1}, "on_each_pair's_order": {"agree": 1, "disagree": 0}, "mean_difference": -3.5, "mean_absolute_difference_as_percent_of_the_mean_size": 15.6, "mean_absolute_difference_in_changes_between_members_as_percent_of_their_mean_size": 28.0}}}]}